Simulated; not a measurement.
{"formula": "Zr2RuZn", "space_group": "P4/mmm", "property": "Bader charges", "method": {"name": "r²SCAN, with Bader's analysis of the density", "program": "our DFT code", "known_error": "In our tests on over 100 crystals, our DFT code's and VASP's mean charges of an element differed by 0.01 e in the median, and by about 0.3 e at most, in perchlorates, where our DFT code's match a calculation with all the electrons."}, "notes": ["A Bader charge is not an oxidation state: in a salt it's usually smaller, and in an alloy it also counts how the atoms share the space.", "Our own script averages the atoms' charges, and gives any maximum of the density on a bond between two like atoms of a non-metal or metalloid to those atoms.", "Electrons between the atoms, as in an electride, count as an atom's unless the density has a maximum there."], "structure": {"cell": {"a": 3.274, "c": 6.665}, "sites": [["Zr", "2g", 0, 0, 0.2432], ["Ru", "1c", 0.5, 0.5, 0], ["Zn", "1d", 0.5, 0.5, 0.5]], "relaxed_in": "r²SCAN", "starting_structure": "a calculated one from the Alexandria database"}, "values": {"mean_charges_e": {"Zr": 1.39, "Ru": -1.7, "Zn": -1.08}, "mean_basin_volumes_Å3": {"Zr": 14.6, "Ru": 22.7, "Zn": 19.5}}, "ground_state": {"method": "r²SCAN", "program": "our DFT code", "energy_above_hull_meV_per_atom": 35, "magnetic_order": "none"}, "run_times": {"this_property": ["Our DFT code, r²SCAN single point with Bader charges (4 atoms, 2,744 k-points): 13 s on 4 vCPUs (AMD EPYC)."]}}